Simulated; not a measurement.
{"formula": "Ca4SnSe5", "space_group": "C2/m", "property": "effective masses", "method": {"name": "r²SCAN+rVV10 without spin–orbit coupling or phonons, as the bare bands' conductivity masses, averaged over each edge's carriers at 300 K", "program": "The DFT code and BoltzTraP2 26.3.1", "known_error": "In our tests against HSE06 with spin–orbit coupling, r²SCAN's mean masses were 8% off for the electrons of 12 semiconductors and 13% off for the holes of nine, which were mostly too light."}, "notes": ["A carrier's mass is the harmonic mean over directions.", "The distance to the next band is the least at one k-point, among the states within 0.1 eV of the edge.", "Spin–orbit coupling on its heavy atoms can change the masses markedly.", "Coordinates of k are in the reciprocal axes of the conventional cell.", "The remaining notes are on the crystal's structure and ground state.", "The gap in r²SCAN+rVV10 is typically 20 to 30% too narrow, by our tests."], "structure": {"cell": {"a": 13.953, "b": 4.191, "c": 10.306, "beta": 119.58}, "sites": [["Ca", "4i", 0.202, 0, 0.798], ["Ca", "4i", 0.4024, 0, 0.6022], ["Sn", "2a", 0, 0, 0], ["Se", "2c", 0, 0, 0.5], ["Se", "4i", 0.2011, 0, 0.3041], ["Se", "4i", 0.3966, 0, 0.1022]], "relaxed_in": "r²SCAN+rVV10", "starting_structure": "a calculated one from the Alexandria database"}, "values": {"electron_mass_mₑ": 0.45, "electron_masses_by_direction_mₑ": {"along b": 0.35, "at 20° from a": 0.44, "at 20° from the normal to the ab plane": 0.64}, "electron_density_of_states_mass_mₑ": 0.77, "effective_density_of_conduction_states_at_300_K_per_cm3": 1.7e+19, "conduction_bottom_at": "zone-boundary point k = (1, 0, 0)", "distance_to_the_next_conduction_band_eV": 0.42, "hole_mass_mₑ": 1.9, "hole_masses_by_direction_mₑ": {"at 15° from [101]": 1.3, "at 4° from [10−1]": 2.2, "along b": 2.6}, "hole_density_of_states_mass_mₑ": 2.8, "effective_density_of_valence_states_at_300_K_per_cm3": 1.2e+20, "valence_top_at": "near k = (0.01, 0.09, −0.5)", "distance_to_the_next_valence_band_eV": 0.83}, "ground_state": {"method": "r²SCAN+rVV10", "program": "dft", "energy_above_hull_meV_per_atom": 30, "magnetic_order": "none"}, "run_times": {"this_property": ["r²SCAN+rVV10 single point with band energies, 6 runs (10 atoms, 36 k-points): from 8 s (bands at 58 k-points) to 24 s (bands at 320 k-points) on 16 vCPUs (AMD EPYC), summing to 94 s.", "r²SCAN+rVV10 single point with band energies (10 atoms, 36 k-points, bands at 1 k-point): 9 s on 4 vCPUs (AMD EPYC).", "BoltzTraP2, band interpolation and Boltzmann transport (10 atoms, 3 bands, 616 irreducible k-points): 32 s on 4 vCPUs (AMD EPYC).", "Together these used 28 vCPU-minutes."]}}